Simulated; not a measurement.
{"formula": "C3H6N2O", "space_group": "I4_1/a", "property": "spin–orbit splittings at the band edges", "method": {"name": "r²SCAN with spin–orbit coupling", "program": "dft", "known_error": "In our tests on 11 semiconductors with no atom heavier than tellurium, r²SCAN's split-off energies were typically 5% under the measured ones (in Carrier and Wei, arXiv:cond-mat/0403409), while its gaps are usually too narrow, and its spin splittings have had only one test against measurement (Sakano et al., arXiv:1205.3005)."}, "notes": ["The bands, and so the gap, were made self-consistent with spin–orbit coupling, with no atom moved.", "The crystal has an inversion, which with time reversal keeps every level twofold, so no band's spins are split.", "Coordinates of k are in the reciprocal axes of the conventional cell.", "The remaining notes are on the crystal's structure and ground state.", "In a crystal of molecules, the gap in r²SCAN+rVV10 was typically 35 to 45% narrower than by G₀W₀ in our tests."], "values": {"r²SCAN_gap_without_the_coupling_eV": 5.51, "r²SCAN_gap_with_the_coupling_eV": 5.51, "valence_top_at": "Γ", "conduction_bottom_at": "near k = (0.02, 0.52, 0)", "valence_spin_splitting_meV": 0, "valence_spin_splitting_coefficient_α_eV_Å": 0, "conduction_spin_splitting_meV": 0, "conduction_spin_splitting_coefficient_α_eV_Å": 0}, "structure": {"origin_choice": 2, "cell": {"a": 7.516, "c": 13.039}, "sites": [["C", "8e", 0, 0.25, 0.3251], ["C", "16f", 0.0079, 0.1482, 0.7575], ["H", "16f", 0.0132, 0.5191, 0.893], ["H", "16f", 0.086, 0.4145, 0.7051], ["H", "16f", 0.1423, 0.1051, 0.736], ["O", "8e", 0, 0.25, 0.02], ["N", "16f", 0.0308, 0.3944, 0.8642]], "relaxed_in": "r²SCAN+rVV10", "starting_structure": "a measured one from the Crystallography Open Database"}, "ground_state": {"method": "r²SCAN+rVV10", "program": "dft", "energy_above_hull_meV_per_atom": 110, "magnetic_order": "none"}, "notes_on_the_results": {"notes": ["Without the coupling, neither edge is a threefold level that lies clear of the other bands, so no split-off energy is given."]}, "run_times": {"this_property": ["r²SCAN single point (48 atoms, 3×3×3 k-mesh): 8 s on 4 vCPUs (Intel Xeon).", "r²SCAN single point (48 atoms, 5×5×5 k-mesh): 7 s on 16 vCPUs (AMD EPYC).", "r²SCAN single point with band energies, 2 runs (48 atoms, 3×3×3 k-mesh): 6 s (bands at 26 k-points) and 7 s (bands at 35 k-points) on 16 vCPUs (AMD EPYC).", "r²SCAN+SOC single point with band energies (48 atoms, 3×3×3 k-mesh, with a search for the band edges over many further k-points): 9 s on 16 vCPUs (AMD EPYC).", "Together these used 8.3 vCPU-minutes."]}}